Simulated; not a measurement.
{"material": "amorphous La₀.₉Ga₀.₁O₁.₅ on SiGe", "family": "amorphous insulators on silicon, germanium and other cubic channels", "design": {"channel": "SiGe", "host": "La", "guest": "Ga", "share": 0.1, "nitrogen": 0}, "what": "one cell of amorphous La₀.₉Ga₀.₁O₁.₅", "formula": "Ga4La34O57", "method": "Quenched from the melt with the learned potential PET-MAD, which also gave the vibrations, and relaxed with its cell in r²SCAN (our DFT code). The gap with vibrations is from one snapshot, so its difference from the gap at rest is noisy. A gap is at Γ. It passes over one filled level for every 20 anions, and up to as many empty ones that are spread over fewer than ten atoms. The optical permittivity is from r²SCAN in VASP.", "check_against_measurements": {"summary": "This method failed its check, against internal photoemission from one group on 12 channels and photoemission from seven groups on silicon. Between channels, a change in the insulator's conduction edge over the channel's valence edge was 0.68 eV off (root mean square), where 0.5 was allowed and predicting no change gives 0.70. A change of insulator was 0.69 eV off for electrons, against 0.64, and 0.87 for holes, against 0.92. Without silica, both were about twice as far off as predicting no change. Against internal photoemission, the conduction edges of insulators other than silica lay 0.5 eV too low on silicon, on average, and 0.5 eV too high on germanium. Barriers for holes were 0.7 eV too high on average, and Al₂O₃'s and HfO₂'s on silicon 0.9 to 2.3 eV too high. Nine of the alloy channels weren't compared, SiGe among them. The channel's gap, which the barrier for electrons subtracts, is unchecked, as are the density, the permittivity and the bonds.", "properties": {}}, "caveats": ["By our own rule, a cell is partly crystallised if its cations' strongest Bragg peak is over half a perfect crystal's. Glassy ones have 0.15 to 0.4 of it, and some lie between.", "The hybrid's gaps of these glasses can miss those of real films by about 2 eV either way. Silica's is 9.9 eV against a measured 8.9 (Afanas'ev and Stesmans, 2000)."], "quench_ps": 13.8, "partly_crystallised": false, "density_g_cm3": 6.093, "optical_permittivity_zz": 4.185, "gap_ev": {"r2scan": 3.897, "hse06": 4.9, "dielectric_dependent_pbe0": 5.536, "dielectric_dependent_pbe0_with_vibrations": 5.232}, "cations": {"Ga": {"anions_around": 4.0, "median_bond_angstrom": 1.857}, "La": {"anions_around": 6.353, "median_bond_angstrom": 2.455}}, "largest_force_left_ev_angstrom": 0.014, "structure_from_learned_potential": {"lattice_angstrom": [[11.696, 0.0, 0.0], [0.0, 11.696, 0.0], [0.0, 0.0, 11.696]], "sites_fractional": [["La", 0.4485, 0.4945, 0.0075], ["La", 0.043, 0.8514, 0.5469], ["O", 0.2291, 0.8223, 0.8533], ["Ga", 0.6288, 0.2844, 0.9801], ["O", 0.5995, 0.5287, 0.1378], ["O", 0.6376, 0.4238, 0.8991], ["O", 0.9832, 0.2452, 0.9219], ["La", 0.8261, 0.0067, 0.3263], ["O", 0.6507, 0.0639, 0.6374], ["La", 0.5932, 0.4347, 0.7015], ["O", 0.7499, 0.6942, 0.8893], ["O", 0.764, 0.3324, 0.6202], ["La", 0.7862, 0.4753, 0.4746], ["O", 0.1729, 0.9719, 0.6476], ["O", 0.9769, 0.4059, 0.4482], ["O", 0.1231, 0.3852, 0.1352], ["O", 0.4593, 0.6736, 0.894], ["O", 0.9261, 0.6445, 0.5461], ["O", 0.7201, 0.8234, 0.6033], ["La", 0.1891, 0.5859, 0.1392], ["Ga", 0.799, 0.7382, 0.4987], ["O", 0.9627, 0.8281, 0.7373], ["La", 0.2801, 0.6471, 0.7579], ["O", 0.9219, 0.1484, 0.716], ["La", 0.7136, 0.8644, 0.0196], ["O", 0.3176, 0.065, 0.8089], ["La", 0.2873, 0.7689, 0.3654], ["O", 0.8781, 0.9676, 0.9253], ["O", 0.2823, 0.7662, 0.1571], ["La", 0.5948, 0.7325, 0.7599], ["Ga", 0.4338, 0.5087, 0.4896], ["La", 0.0389, 0.8519, 0.9688], ["La", 0.2441, 0.0877, 0.4953], ["La", 0.9638, 0.2179, 0.5323], ["O", 0.766, 0.2902, 0.3699], ["O", 0.1473, 0.2162, 0.6251], ["O", 0.7505, 0.3085, 0.0822], ["La", 0.5429, 0.918, 0.5199], ["O", 0.641, 0.9086, 0.8319], ["O", 0.4387, 0.6411, 0.4098], ["O", 0.3084, 0.119, 0.1961], ["La", 0.1013, 0.1189, 0.8059], ["La", 0.3194, 0.1555, 0.0005], ["La", 0.5127, 0.0316, 0.2207], ["O", 0.6409, 0.0354, 0.3891], ["O", 0.2216, 0.2802, 0.8612], ["O", 0.1711, 0.9316, 0.3922], ["La", 0.3846, 0.8333, 0.0045], ["O", 0.7574, 0.7175, 0.1445], ["O", 0.9443, 0.1408, 0.221], ["O", 0.4323, 0.0826, 0.5352], ["O", 0.4261, 0.8585, 0.6958], ["O", 0.4561, 0.8802, 0.3457], ["La", 0.628, 0.3543, 0.2432], ["La", 0.579, 0.6924, 0.2579], ["La", 0.8872, 0.6408, 0.7523], ["O", 0.0176, 0.6649, 0.0486], ["O", 0.8856, 0.8277, 0.3996], ["O", 0.4886, 0.2882, 0.0478], ["O", 0.9734, 0.8958, 0.161], ["O", 0.1201, 0.635, 0.3249], ["La", 0.7801, 0.5427, 0.0358], ["La", 0.1163, 0.5378, 0.5038], ["La", 0.8112, 0.9737, 0.7255], ["La", 0.5976, 0.207, 0.5017], ["La", 0.8591, 0.1269, 0.0439], ["O", 0.5707, 0.4259, 0.4758], ["O", 0.5435, 0.8315, 0.1224], ["O", 0.495, 0.2313, 0.3139], ["O", 0.4214, 0.5305, 0.6546], ["O", 0.9379, 0.0336, 0.497], ["O", 0.2582, 0.5453, 0.9429], ["O", 0.7146, 0.0277, 0.1481], ["O", 0.1398, 0.2066, 0.3604], ["La", 0.1192, 0.0358, 0.2188], ["La", 0.0947, 0.4188, 0.926], ["Ga", 0.2888, 0.9233, 0.7427], ["La", 0.3034, 0.3106, 0.2807], ["O", 0.7197, 0.6533, 0.3949], ["O", 0.1424, 0.032, 0.0082], ["O", 0.3017, 0.4169, 0.4715], ["O", 0.6897, 0.172, 0.8877], ["O", 0.9063, 0.4778, 0.8696], ["O", 0.4592, 0.0225, 0.0044], ["La", 0.8296, 0.3021, 0.8063], ["La", 0.2931, 0.3379, 0.6816], ["O", 0.3573, 0.4747, 0.1805], ["La", 0.9685, 0.3401, 0.2549], ["O", 0.1565, 0.4925, 0.7121], ["La", 0.5245, 0.0765, 0.7896], ["La", 0.9291, 0.7037, 0.2423], ["O", 0.864, 0.5022, 0.2194], ["O", 0.7175, 0.5836, 0.6612], ["O", 0.4864, 0.2692, 0.7016], ["O", 0.1966, 0.7115, 0.5637]]}, "structure_after_r2scan": {"lattice_angstrom": [[11.525, 0.238, 0.132], [0.238, 11.955, 0.319], [0.132, 0.319, 11.712]], "sites_fractional": [["La", 0.4549, 0.5029, 0.0061], ["La", 0.0459, 0.8536, 0.5532], ["O", 0.2227, 0.8137, 0.8484], ["Ga", 0.62, 0.285, 0.9821], ["O", 0.6068, 0.5284, 0.1357], ["O", 0.63, 0.4204, 0.8923], ["O", 0.9915, 0.2422, 0.9311], ["La", 0.8245, 0.0348, 0.3488], ["O", 0.6499, 0.0678, 0.6349], ["La", 0.5986, 0.4335, 0.6928], ["O", 0.7531, 0.6947, 0.896], ["O", 0.7887, 0.3525, 0.6302], ["La", 0.795, 0.4906, 0.4668], ["O", 0.1697, 0.9743, 0.6517], ["O", 0.9815, 0.4098, 0.4494], ["O", 0.1215, 0.3961, 0.1335], ["O", 0.4516, 0.6791, 0.8933], ["O", 0.9262, 0.6465, 0.5421], ["O", 0.7211, 0.8291, 0.6065], ["La", 0.1852, 0.5913, 0.1346], ["Ga", 0.8007, 0.7504, 0.5003], ["O", 0.9628, 0.8153, 0.7418], ["La", 0.2825, 0.6454, 0.7509], ["O", 0.9163, 0.1521, 0.7346], ["La", 0.7025, 0.8694, 0.019], ["O", 0.3319, 0.0334, 0.8206], ["La", 0.2845, 0.7699, 0.3575], ["O", 0.8774, 0.9631, 0.9235], ["O", 0.2578, 0.7837, 0.1453], ["La", 0.5976, 0.7344, 0.7663], ["Ga", 0.4349, 0.5008, 0.4791], ["La", 0.0385, 0.8423, 0.9634], ["La", 0.2293, 0.0924, 0.4893], ["La", 0.9428, 0.2262, 0.5482], ["O", 0.7842, 0.244, 0.3895], ["O", 0.144, 0.2177, 0.6256], ["O", 0.7463, 0.2967, 0.0782], ["La", 0.5364, 0.9201, 0.5231], ["O", 0.6324, 0.911, 0.8304], ["O", 0.428, 0.6285, 0.3909], ["O", 0.3109, 0.1159, 0.1948], ["La", 0.1063, 0.118, 0.8078], ["La", 0.3266, 0.1523, 0.9998], ["La", 0.5146, 0.0306, 0.2239], ["O", 0.6315, 0.0362, 0.3909], ["O", 0.2304, 0.2697, 0.8527], ["O", 0.1667, 0.933, 0.3924], ["La", 0.3741, 0.8484, 0.9965], ["O", 0.7599, 0.72, 0.1466], ["O", 0.9535, 0.1362, 0.2143], ["O", 0.4197, 0.0865, 0.5313], ["O", 0.4144, 0.8335, 0.6778], ["O", 0.4568, 0.8752, 0.3512], ["La", 0.6541, 0.357, 0.2463], ["La", 0.5803, 0.6865, 0.2573], ["La", 0.8882, 0.6359, 0.7507], ["O", 1.0, 0.6625, 0.0588], ["O", 0.8897, 0.8461, 0.4064], ["O", 0.4715, 0.292, 0.038], ["O", 0.9798, 0.8943, 0.1538], ["O", 0.1152, 0.6394, 0.3199], ["La", 0.7969, 0.5565, 0.0461], ["La", 0.1177, 0.5396, 0.4998], ["La", 0.8155, 0.9769, 0.7215], ["La", 0.5835, 0.2063, 0.4973], ["La", 0.8596, 0.1134, 0.0461], ["O", 0.5833, 0.428, 0.4651], ["O", 0.5308, 0.8204, 0.1183], ["O", 0.502, 0.2389, 0.3064], ["O", 0.418, 0.5216, 0.6417], ["O", 0.9283, 0.0351, 0.5281], ["O", 0.2555, 0.5424, 0.9386], ["O", 0.7183, 0.0178, 0.1556], ["O", 0.1395, 0.2196, 0.3536], ["La", 0.1252, 0.0205, 0.2061], ["La", 0.1061, 0.412, 0.9241], ["Ga", 0.29, 0.9145, 0.7381], ["La", 0.313, 0.3131, 0.2697], ["O", 0.7255, 0.6752, 0.3957], ["O", 0.1537, 0.0195, 0.0043], ["O", 0.3087, 0.4089, 0.4618], ["O", 0.685, 0.1763, 0.8918], ["O", 0.9129, 0.4801, 0.8808], ["O", 0.4768, 0.0275, 0.0123], ["La", 0.8339, 0.3089, 0.8252], ["La", 0.2926, 0.3368, 0.6693], ["O", 0.354, 0.4827, 0.1778], ["La", 0.9824, 0.3257, 0.2621], ["O", 0.1566, 0.4946, 0.7091], ["La", 0.5314, 0.0872, 0.7936], ["La", 0.9282, 0.73, 0.2499], ["O", 0.8258, 0.471, 0.255], ["O", 0.7112, 0.5914, 0.6672], ["O", 0.4898, 0.2703, 0.6882], ["O", 0.196, 0.7096, 0.5532]]}, "run_times": ["r²SCAN and HSE06 on the channel's crystal in our DFT code (8 atoms): 40 s on 16 vCPUs (AMD EPYC).", "melt, quench and vibrations of the glass with PET-MAD, 6 runs (95 atoms): 1,772 to 2,278 s each on 4 vCPUs (AMD EPYC, Intel Xeon).", "r²SCAN relaxation of the glass in our DFT code, 6 runs (95 atoms): 140 to 1,035 s each on 16 vCPUs (AMD EPYC).", "levels of the glass in our DFT code, once with HSE06 and twice with dielectric-dependent PBE0, 6 runs (95 atoms): 300 to 562 s each on 16 vCPUs (AMD EPYC, Intel Xeon).", "melt and quench of the insulator on the channel with PET-MAD, 10 runs (209 atoms): 500 to 1,359 s each on 16 vCPUs (AMD EPYC, Intel Xeon).", "r²SCAN relaxation of the stack in our DFT code, 10 runs (209 atoms): 167 to 677 s each on 16 vCPUs (AMD EPYC, Intel Xeon)."]}